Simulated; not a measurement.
{"series": "on several surfaces: first NMe₂ is adsorbed alone; and in this step it breaks at its C–H bond", "what_changes": "the surface", "about": "These values are gathered from the members' own records, and the series may have further members that aren't given here. A pair of members is compared in the methods that have both. The methods disagree on it if two put it in opposite orders, each by more than any stated margin, and it's otherwise too close to tell if one is within that margin. Signs are counted likewise. A percentage is null where the mean size is within the margin. Agreement between methods doesn't show that they're right.", "quantities": [{"quantity": "the barrier from the lowest earlier minimum on the surface to the saddle, in eV", "methods_and_checks": [{"for": ["bare Co(0001)", "bare Rh(111)"], "about": "Plane-wave PAW DFT on slabs in the DFT code, with no zero-point terms. A learned potential proposed the structures, r²SCAN+rVV10 converged them, and any other method is a single point on those. This sort of step passed our check against measurements. Against 3 measured barriers to breaking a C–H bond of an alkyl or of formate, on Cu and Al, with zero-point terms added, r²SCAN+rVV10 was off by 0.17 eV on average (16% of their mean size), and too low in each. On the same structures the error was 0.20 eV (19%) in rev-vdW-DF2, 0.23 eV (22%) in RPBE. Of 2 differences over 0.3 eV between those cases, r²SCAN+rVV10 had the right sign in 2, and was off by 0.21 eV (30%) on average. One reference rests on a desorption peak with an assumed prefactor, and no other bond or metal was checked. The methods' agreement is therefore also counted without them."}, {"for": ["bare Cu(111)", "bare Ir(111)", "bare Mo(110)", "bare Pt(111)", "bare Ru(0001)", "bare Ta(110)", "bare W(110)"], "about": "Plane-wave PAW DFT on slabs in the DFT code, with no zero-point terms. A learned potential proposed the structures, r²SCAN+rVV10 converged them, and any other method is a single point on those. This sort of step passed our check against measurements. Against 3 measured barriers to breaking a C–H bond of an alkyl or of formate, on Cu and Al, with zero-point terms added, r²SCAN+rVV10 was off by 0.17 eV on average (16% of their mean size), and too low in each. On the same structures the error was 0.20 eV (19%) in rev-vdW-DF2, 0.23 eV (22%) in RPBE. Of 2 differences over 0.3 eV between those cases, r²SCAN+rVV10 had the right sign in 2, and was off by 0.21 eV (30%) on average. One reference rests on a desorption peak with an assumed prefactor, and no other bond or metal was checked. RPBE has no dispersion term, so can put a state that dispersion binds, as it does a large adsorbed molecule, far too high. The methods' agreement is therefore also counted without it."}], "members": [{"member": "bare Co(0001)", "r²SCAN+rVV10": 0.68, "rev-vdW-DF2": 0.74, "RPBE": 0.83}, {"member": "bare Cu(111)", "r²SCAN+rVV10": 1.02, "rev-vdW-DF2": 1.0, "RPBE": 1.0}, {"member": "bare Ir(111)", "r²SCAN+rVV10": 0.38, "rev-vdW-DF2": 0.42, "RPBE": 0.48}, {"member": "bare Mo(110)", "r²SCAN+rVV10": 0.6, "rev-vdW-DF2": 0.59, "RPBE": 0.66}, {"member": "bare Pt(111)", "note": "Its own record lists a doubt.", "r²SCAN+rVV10": 0.45, "rev-vdW-DF2": 0.4, "RPBE": 0.35}, {"member": "bare Rh(111)", "note": "Its own record lists a doubt.", "r²SCAN+rVV10": 0.46, "rev-vdW-DF2": 0.46, "RPBE": 0.53}, {"member": "bare Ru(0001)", "r²SCAN+rVV10": 0.44, "rev-vdW-DF2": 0.41, "RPBE": 0.45}, {"member": "bare Ta(110)", "note": "Its own record lists a doubt. It counts from a metastable form of the surface, which other members may not. Its saddle is very loose, or another motion's. The program warned of one of its states in rev-vdW-DF2.", "r²SCAN+rVV10": 0.02, "rev-vdW-DF2": 0.08, "RPBE": 0.13}, {"member": "bare W(110)", "r²SCAN+rVV10": 0.5, "rev-vdW-DF2": 0.5, "RPBE": 0.55}], "agreement": {"margin": 0.03, "rev-vdW-DF2 against r²SCAN+rVV10": {"on_each_member's_sign": {"agree": 8, "disagree": 0, "too_close_to_tell": 1}, "on_each_pair's_order": {"agree": 31, "disagree": 0, "too_close_to_tell": 5}, "mean_difference": 0.00556, "mean_absolute_difference_as_percent_of_the_mean_size": 5.9, "mean_absolute_difference_in_changes_between_members_as_percent_of_their_mean_size": 15.9}, "RPBE against r²SCAN+rVV10": {"on_each_member's_sign": {"agree": 8, "disagree": 0, "too_close_to_tell": 1}, "on_each_pair's_order": {"agree": 30, "disagree": 1, "too_close_to_tell": 5}, "mean_difference": 0.0478, "mean_absolute_difference_as_percent_of_the_mean_size": 14.7, "mean_absolute_difference_in_changes_between_members_as_percent_of_their_mean_size": 30.2}}}, {"quantity": "the largest rise on the whole way from the reactants to the products, any desorption included, in eV", "methods_and_checks": [{"for": ["bare Co(0001)", "bare Rh(111)"], "about": "Plane-wave PAW DFT on slabs in the DFT code, with no zero-point terms. A learned potential proposed the structures, r²SCAN+rVV10 converged them, and any other method is a single point on those. This sort of step passed our check against measurements. Against 3 measured barriers to breaking a C–H bond of an alkyl or of formate, on Cu and Al, with zero-point terms added, r²SCAN+rVV10 was off by 0.17 eV on average (16% of their mean size), and too low in each. On the same structures the error was 0.20 eV (19%) in rev-vdW-DF2, 0.23 eV (22%) in RPBE. Of 2 differences over 0.3 eV between those cases, r²SCAN+rVV10 had the right sign in 2, and was off by 0.21 eV (30%) on average. One reference rests on a desorption peak with an assumed prefactor, and no other bond or metal was checked. The methods' agreement is therefore also counted without them."}, {"for": ["bare Cu(111)", "bare Ir(111)", "bare Mo(110)", "bare Pt(111)", "bare Ru(0001)", "bare Ta(110)", "bare W(110)"], "about": "Plane-wave PAW DFT on slabs in the DFT code, with no zero-point terms. A learned potential proposed the structures, r²SCAN+rVV10 converged them, and any other method is a single point on those. This sort of step passed our check against measurements. Against 3 measured barriers to breaking a C–H bond of an alkyl or of formate, on Cu and Al, with zero-point terms added, r²SCAN+rVV10 was off by 0.17 eV on average (16% of their mean size), and too low in each. On the same structures the error was 0.20 eV (19%) in rev-vdW-DF2, 0.23 eV (22%) in RPBE. Of 2 differences over 0.3 eV between those cases, r²SCAN+rVV10 had the right sign in 2, and was off by 0.21 eV (30%) on average. One reference rests on a desorption peak with an assumed prefactor, and no other bond or metal was checked. RPBE has no dispersion term, so can put a state that dispersion binds, as it does a large adsorbed molecule, far too high. The methods' agreement is therefore also counted without it."}], "members": [{"member": "bare Co(0001)", "r²SCAN+rVV10": 0.68, "rev-vdW-DF2": 0.74, "RPBE": 0.83}, {"member": "bare Cu(111)", "r²SCAN+rVV10": 1.02, "rev-vdW-DF2": 1.0, "RPBE": 1.0}, {"member": "bare Ir(111)", "r²SCAN+rVV10": 0.38, "rev-vdW-DF2": 0.42, "RPBE": 0.48}, {"member": "bare Mo(110)", "r²SCAN+rVV10": 0.6, "rev-vdW-DF2": 0.59, "RPBE": 0.66}, {"member": "bare Pt(111)", "note": "Its own record lists a doubt.", "r²SCAN+rVV10": 0.45, "rev-vdW-DF2": 0.4, "RPBE": 0.35}, {"member": "bare Rh(111)", "note": "Its own record lists a doubt.", "r²SCAN+rVV10": 0.46, "rev-vdW-DF2": 0.46, "RPBE": 0.53}, {"member": "bare Ru(0001)", "r²SCAN+rVV10": 0.44, "rev-vdW-DF2": 0.41, "RPBE": 0.45}, {"member": "bare Ta(110)", "note": "Its own record lists a doubt. It counts from a metastable form of the surface, which other members may not. Its saddle is very loose, or another motion's. The program warned of one of its states in rev-vdW-DF2.", "r²SCAN+rVV10": 0.02, "rev-vdW-DF2": 0.08, "RPBE": 0.13}, {"member": "bare W(110)", "r²SCAN+rVV10": 0.5, "rev-vdW-DF2": 0.5, "RPBE": 0.55}], "agreement": {"margin": 0.03, "rev-vdW-DF2 against r²SCAN+rVV10": {"on_each_member's_sign": {"agree": 8, "disagree": 0, "too_close_to_tell": 1}, "on_each_pair's_order": {"agree": 31, "disagree": 0, "too_close_to_tell": 5}, "mean_difference": 0.00556, "mean_absolute_difference_as_percent_of_the_mean_size": 5.9, "mean_absolute_difference_in_changes_between_members_as_percent_of_their_mean_size": 15.9}, "RPBE against r²SCAN+rVV10": {"on_each_member's_sign": {"agree": 8, "disagree": 0, "too_close_to_tell": 1}, "on_each_pair's_order": {"agree": 30, "disagree": 1, "too_close_to_tell": 5}, "mean_difference": 0.0478, "mean_absolute_difference_as_percent_of_the_mean_size": 14.7, "mean_absolute_difference_in_changes_between_members_as_percent_of_their_mean_size": 30.2}}}, {"quantity": "the reaction energy, in eV", "methods_and_checks": [{"for": ["bare Co(0001)", "bare Rh(111)"], "about": "Plane-wave PAW DFT on slabs in the DFT code, with no zero-point terms. A learned potential proposed the structures, r²SCAN+rVV10 converged them, and any other method is a single point on those. This sort of step passed our check against measurements. Against 3 measured barriers to breaking a C–H bond of an alkyl or of formate, on Cu and Al, with zero-point terms added, r²SCAN+rVV10 was off by 0.17 eV on average (16% of their mean size), and too low in each. On the same structures the error was 0.20 eV (19%) in rev-vdW-DF2, 0.23 eV (22%) in RPBE. Of 2 differences over 0.3 eV between those cases, r²SCAN+rVV10 had the right sign in 2, and was off by 0.21 eV (30%) on average. One reference rests on a desorption peak with an assumed prefactor, and no other bond or metal was checked. The methods' agreement is therefore also counted without them."}, {"for": ["bare Cu(111)", "bare Ir(111)", "bare Mo(110)", "bare Pt(111)", "bare Ru(0001)", "bare Ta(110)", "bare W(110)"], "about": "Plane-wave PAW DFT on slabs in the DFT code, with no zero-point terms. A learned potential proposed the structures, r²SCAN+rVV10 converged them, and any other method is a single point on those. This sort of step passed our check against measurements. Against 3 measured barriers to breaking a C–H bond of an alkyl or of formate, on Cu and Al, with zero-point terms added, r²SCAN+rVV10 was off by 0.17 eV on average (16% of their mean size), and too low in each. On the same structures the error was 0.20 eV (19%) in rev-vdW-DF2, 0.23 eV (22%) in RPBE. Of 2 differences over 0.3 eV between those cases, r²SCAN+rVV10 had the right sign in 2, and was off by 0.21 eV (30%) on average. One reference rests on a desorption peak with an assumed prefactor, and no other bond or metal was checked. RPBE has no dispersion term, so can put a state that dispersion binds, as it does a large adsorbed molecule, far too high. The methods' agreement is therefore also counted without it."}], "members": [{"member": "bare Co(0001)", "r²SCAN+rVV10": -0.23, "rev-vdW-DF2": -0.18, "RPBE": -0.01}, {"member": "bare Cu(111)", "r²SCAN+rVV10": 0.17, "rev-vdW-DF2": 0.15, "RPBE": 0.03}, {"member": "bare Ir(111)", "r²SCAN+rVV10": -0.47, "rev-vdW-DF2": -0.39, "RPBE": -0.3}, {"member": "bare Mo(110)", "r²SCAN+rVV10": -0.92, "rev-vdW-DF2": -0.81, "RPBE": -0.68}, {"member": "bare Pt(111)", "note": "Its own record lists a doubt. In RPBE another of its products lies lower.", "r²SCAN+rVV10": -0.44, "rev-vdW-DF2": -0.33, "RPBE": -0.21}, {"member": "bare Rh(111)", "note": "Its own record lists a doubt.", "r²SCAN+rVV10": -0.31, "rev-vdW-DF2": -0.27, "RPBE": -0.15}, {"member": "bare Ru(0001)", "r²SCAN+rVV10": -0.33, "rev-vdW-DF2": -0.32, "RPBE": -0.23}, {"member": "bare Ta(110)", "note": "Its own record lists a doubt. It counts from a metastable form of the surface, which other members may not.", "r²SCAN+rVV10": -1.69, "rev-vdW-DF2": -1.42, "RPBE": -1.29}, {"member": "bare W(110)", "r²SCAN+rVV10": -1.12, "rev-vdW-DF2": -0.91, "RPBE": -0.82}], "agreement": {"margin": 0.03, "rev-vdW-DF2 against r²SCAN+rVV10": {"on_each_member's_sign": {"agree": 9, "disagree": 0}, "on_each_pair's_order": {"agree": 33, "disagree": 0, "too_close_to_tell": 3}, "mean_difference": 0.0956, "mean_absolute_difference_as_percent_of_the_mean_size": 15.8, "mean_absolute_difference_in_changes_between_members_as_percent_of_their_mean_size": 17.1}, "RPBE against r²SCAN+rVV10": {"on_each_member's_sign": {"agree": 7, "disagree": 0, "too_close_to_tell": 2}, "on_each_pair's_order": {"agree": 33, "disagree": 0, "too_close_to_tell": 3}, "mean_difference": 0.187, "mean_absolute_difference_as_percent_of_the_mean_size": 34.5, "mean_absolute_difference_in_changes_between_members_as_percent_of_their_mean_size": 26.0}}}]}